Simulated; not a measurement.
{"formula": "Zn2SnSiAs4", "space_group": "I-42m", "property": "lattice thermal conductivity", "of": {"temperature_K": 600}, "method": {"name": "the phonons' Boltzmann equation with three-phonon, four-phonon and isotope scattering, and wave-like tunnelling between branches, on forces from r²SCAN", "program": "The DFT code, phono3py 4.13 and FourPhonon 1.3, with our own scripts for the force constants", "known_error": "In our test of r²SCAN near 300 K on 44 crystals that are bonded in three dimensions, it lay typically 13% above single crystals' measured values and 50% above polycrystals', and one in ten was off by a factor of 2."}, "notes": ["Sn and Si are ordered here on sites with like surroundings, over which a real sample may mix them at random. The conductivity is the ordered model's. Scattering by disorder is left out, so the disordered alloy's may be several times lower, above all where it mixes unlike masses.", "The conductivity is a mean over directions, for the perfect lattice as it is at 0 K, whether or not that survives to this temperature.", "The force constants were fitted to the forces in 140 randomly displaced supercells, with Born charges found by perturbation theory with r²SCAN.", "The strongest bonds set the cubic forces' share, which says little of a loosely held atom.", "The carriers' medians are weighted by the heat that each mode carries, and that of the free path needn't be the product of the other two. These medians follow whichever modes still carry the heat, so more scattering can raise them.", "Branches are counted from the lowest at each wavevector.", "The phonons' mesh has 1,210 wavevectors, and a listed mode's share of the heat is that of all its equivalent wavevectors together. The modes nearest Γ also stand for the longer waves that the mesh misses, so their shares, and those of the lowest frequencies, depend on the mesh. The four-phonon rates are sampled at random, so the lifetime and share of a mode that is scattered mostly that way can be far off.", "Tunnelling between branches is in the conductivity, and is left out of the shares of the heat and of the medians.", "The grains' walls are taken to scatter every phonon. The values by axis within one grain have the bulk crystal's tunnelling.", "Wavevectors q are in the reciprocal axes of the conventional cell.", "The values leave out spin–orbit coupling."], "caution": "The crystal's structure or ground state is in some doubt; see the notes after the results.", "values": {"conductivity_W_per_m_K": 7.6, "conductivity_by_axis_W_per_m_K": {"a": 8.1, "b": 8.1, "c": 6.6}, "isotopically_pure_conductivity_W_per_m_K": 7.7, "conductivity_in_100_nm_grains_W_per_m_K": 3.9, "conductivity_by_axis_within_one_100_nm_grain_W_per_m_K": {"a": 4.3, "b": 4.3, "c": 3.2}, "frequency_below_which_heat_is_carried_in_100_nm_grains_cm-1": {"50%": 59, "90%": 138}, "percent_of_heat_by_the_lowest_three_branches_in_100_nm_grains": 63, "lattice_thermal_diffusivity_mm2_per_s": 4.3, "isochoric_heat_capacity_MJ_per_m3_K": 1.75, "heat_carriers": {"median_free_path_nm": 98, "median_speed_km_per_s": 2.4, "median_lifetime_ps": 34, "percent_of_heat_capacity_that_carries_half_the_heat": 0.76}, "frequency_below_which_heat_is_carried_cm-1": {"50%": 44, "90%": 99}, "percent_of_heat_by_frequency_cm-1": {"0 to 20": 14, "20 to 40": 32, "40 to 60": 26, "60 to 80": 11, "80 to 100": 7, "100 to 120": 3, "120 to 140": 2, "140 to 160": 1, "over 160": 4}, "percent_of_heat_by_branch": {"1": 30, "2": 25, "3": 25, "4": 2, "5": 2, "6": 4, "7 to 24": 12}, "modes_that_carry_the_most_heat": [{"branch": 3, "at": "q = (1/11, 0, 0)", "equivalent_wavevectors": 4, "frequency_cm-1": 24, "speed_km_per_s": 4.5, "lifetime_ps": 170, "percent_of_heat": 5.9}, {"branch": 1, "at": "q = (1/11, 0, 1/5)", "equivalent_wavevectors": 8, "frequency_cm-1": 18, "speed_km_per_s": 2.2, "lifetime_ps": 220, "percent_of_heat": 3.5}, {"branch": 1, "at": "q = (1/11, 0, 0)", "equivalent_wavevectors": 4, "frequency_cm-1": 16, "speed_km_per_s": 3.0, "lifetime_ps": 190, "percent_of_heat": 3.1}, {"branch": 3, "at": "q = (1/11, 0, 1/5)", "equivalent_wavevectors": 8, "frequency_cm-1": 39, "speed_km_per_s": 4.7, "lifetime_ps": 44, "percent_of_heat": 3.0}, {"branch": 2, "at": "q = (1/11, 0, 0)", "equivalent_wavevectors": 4, "frequency_cm-1": 17, "speed_km_per_s": 3.1, "lifetime_ps": 180, "percent_of_heat": 2.9}, {"branch": 3, "at": "q = (0, 0, 1/5)", "equivalent_wavevectors": 2, "frequency_cm-1": 26, "speed_km_per_s": 4.5, "lifetime_ps": 120, "percent_of_heat": 2.3}, {"branch": 3, "at": "q = (1/11, 1/11, 0)", "equivalent_wavevectors": 4, "frequency_cm-1": 37, "speed_km_per_s": 4.8, "lifetime_ps": 62, "percent_of_heat": 2.1}, {"branch": 3, "at": "q = (1/11, 1/11, 1/5)", "equivalent_wavevectors": 8, "frequency_cm-1": 49, "speed_km_per_s": 4.9, "lifetime_ps": 30, "percent_of_heat": 2.0}], "heat_capacity_weighted_anharmonic_linewidth_percent_of_frequency": 1.5, "cubic_forces_at_classical_thermal_displacements_percent_of_harmonic": 24, "four_phonon_percent_of_heat_carrying_phonons_scattering": 18, "tunnelling_percent_of_conductivity": 2}, "structure": {"cell": {"a": 5.702, "c": 11.432}, "sites": [["Zn", "4d", 0, 0.5, 0.25], ["Sn", "2a", 0, 0, 0], ["Si", "2b", 0, 0, 0.5], ["As", "8i", 0.2297, 0.2297, 0.3697]], "relaxed_in": "r²SCAN", "starting_structure": "a calculated one from the Alexandria database"}, "ground_state": {"method": "r²SCAN", "program": "dft", "energy_above_hull_meV_per_atom": 15, "magnetic_order": "none"}, "notes_on_the_results": {"notes": ["The conductivity would be 23% higher without four-phonon scattering, and 1% lower in the relaxation-time approximation.", "Our own correction for the longest sound waves, which phono3py's mesh samples poorly, gives 13% of the conductivity.", "Tunnelling isn't calculated again for the mean values without four-phonon scattering, with one isotope of each element and in grains, but is held at 0.16 W/(m K).", "By the fitted force constants, the lowest optical mode at Γ is 72 cm⁻¹, moving the atoms mostly perpendicular to c, with 41% of its kinetic energy on As, 29% on Zn and 28% on Sn; and the lowest mode of the waves that double the cell, at q = (1/2, 1/2, 0), is 54 cm⁻¹, moving the atoms mostly perpendicular to c, with 53% of its kinetic energy on Zn and 47% on As.", "A separate calculation of its harmonic spectrum, by frozen waves, found no imaginary mode at its own wavevectors.", "The remaining notes are on the crystal's structure and ground state.", "In r²SCAN, a gap as narrow as this crystal's is often half the real one, or less."]}, "run_times": {"this_property": ["Drawing of randomly displaced supercells: 1 s on 4 vCPUs (AMD EPYC).", "r²SCAN single point, 144 runs: from 12 s (24 atoms, 32 k-points) to 88 s (40 atoms, 60 k-points) on 16 vCPUs (AMD EPYC), summing to 57 min.", "r²SCAN DFPT permittivity and Born charges with their ground state (8 atoms, 200 k-points, further k-points of its own for the field's response): 79 s on 16 vCPUs (AMD EPYC).", "phono3py and FourPhonon, phonon Boltzmann transport with three-phonon scattering and randomly sampled four-phonon processes, after a fit of force constants to given forces (8 atoms, 1,210 three-phonon q-points): 2.6 min on 16 vCPUs (Intel Xeon).", "Together these used 16 vCPU-hours."]}}